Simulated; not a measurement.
{"series": "Knocking atoms off bare NbN(100), along the normal", "what_changes": "the kicked atoms", "about": "These values are gathered from the members' own records, and the series may have further members that aren't given here. A pair of members is compared in the methods that have both. The methods disagree on it if two put it in opposite orders, each by more than any stated margin, and it's otherwise too close to tell if one is within that margin. Signs are counted likewise. A percentage is null where the mean size is within the margin. Agreement between methods doesn't show that they're right.", "quantities": [{"quantity": "the least kick that takes it off, in eV", "methods_and_checks": ["Molecular dynamics in r²SCAN in VASP, on few k-points, with each threshold found to within 3%. Where surfaces are compared, each has one site, chosen for its few bonds to the host, and beside a foreign atom if any is. It needn't be the easiest site. A group's atoms all get the same velocity, and the threshold for a recoil of just one of them could be quite different. A sample was searched again in other functionals. Three thresholds in r²SCAN were checked against electron-beam damage. A threshold's largest part is the energy to free an atom, which was checked by 24 elements' cohesive energies, without zero-point or spin–orbit terms. In r²SCAN those are a mean of 0.36 eV (6%) off, and the differences between elements 0.51 eV (25%), of which 94% have the right sign. The three thresholds meet the marks that were set beforehand, and those differences miss theirs, of 20%. Neither check has a surface of this sort, so it's unchecked."], "members": [{"member": "N from atom 56, with 5 bonds to Nb", "r²SCAN": 7.72}, {"member": "Nb from atom 48, with 5 bonds to N", "note": "Its own record lists doubts.", "r²SCAN": 8.96}]}, {"quantity": "the frozen removal energy, in eV", "methods_and_checks": ["In VASP, on few k-points. The energy to take the kicked atoms far away with every atom frozen, theirs and the slab's, as single points on the r²SCAN structure. The slab and the free atoms are each neutral, and each the lowest that a few starting spins led to. The other methods start from r²SCAN's electronic states, and only rVV10 has long-range dispersion. Nothing relaxes, so it's more than a desorption energy. It can't be measured."], "members": [{"member": "N from atom 56, with 5 bonds to Nb", "r²SCAN": 7.18, "r²SCAN+rVV10": 7.31, "PBEsol": 7.95, "RPBE": 6.89}, {"member": "Nb from atom 48, with 5 bonds to N", "note": "Its own record lists doubts.", "r²SCAN": 8.85, "r²SCAN+rVV10": 9.27, "PBEsol": 10.52, "RPBE": 8.32}], "agreement": {"margin": 0.1, "all methods": {"on_each_member's_sign": {"agree": 2, "disagree": 0}, "on_each_pair's_order": {"agree": 1, "disagree": 0}}, "r²SCAN+rVV10 against r²SCAN": {"on_each_member's_sign": {"agree": 2, "disagree": 0}, "on_each_pair's_order": {"agree": 1, "disagree": 0}, "mean_difference": 0.275, "mean_absolute_difference_as_percent_of_the_mean_size": 3.4, "mean_absolute_difference_in_changes_between_members_as_percent_of_their_mean_size": 17.4}, "PBEsol against r²SCAN": {"on_each_member's_sign": {"agree": 2, "disagree": 0}, "on_each_pair's_order": {"agree": 1, "disagree": 0}, "mean_difference": 1.22, "mean_absolute_difference_as_percent_of_the_mean_size": 15.2, "mean_absolute_difference_in_changes_between_members_as_percent_of_their_mean_size": 53.9}, "RPBE against r²SCAN": {"on_each_member's_sign": {"agree": 2, "disagree": 0}, "on_each_pair's_order": {"agree": 1, "disagree": 0}, "mean_difference": -0.41, "mean_absolute_difference_as_percent_of_the_mean_size": 5.1, "mean_absolute_difference_in_changes_between_members_as_percent_of_their_mean_size": 14.4}}}]}